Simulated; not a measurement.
{"formula": "Sm2Mo3O12", "space_group": "C2/c", "property": "band gap under pressure", "method": {"name": "r²SCAN, from cells of slightly less and more volume with the shape and atoms relaxed, at 0 K", "program": "our DFT code", "known_error": "In our tests of r²SCAN on nine mostly stiff crystals without moments, the gap's dE/d ln V was on average 1.0 eV from the measured one and its dE/dP 7 meV per GPa, though a soft crystal's error per GPa can be many times that; none of those tests used our PAW files with 4f in the core."}, "notes": ["The remaining notes are on the crystal's structure and ground state.", "Sm is calculated as trivalent, with its 4f electrons held in the core, so their moment and levels are left out. Its PAW file is pslibrary's, regenerated with an added f projector that was set by agreement with VASP.", "Sm's empty 4f level may really lie below the conduction band, and narrow the gap.", "The gap in r²SCAN is usually too narrow, unless a real 4f level lies inside it."], "caution": "The crystal's structure or ground state is in some doubt; see the notes after the results.", "structure": {"cell": {"a": 7.562, "b": 11.47, "c": 11.587, "beta": 108.93}, "sites": [["Sm", "8f", 0.1665, 0.1233, 0.0911], ["Mo", "4e", 0, 0.8709, 0.25], ["Mo", "8f", 0.1498, 0.3874, 0.5631], ["O", "8f", 0.0434, 0.4622, 0.9102], ["O", "8f", 0.0536, 0.2835, 0.4507], ["O", "8f", 0.1257, 0.2078, 0.8872], ["O", "8f", 0.1425, 0.0439, 0.4565], ["O", "8f", 0.167, 0.0408, 0.7193], ["O", "8f", 0.2415, 0.3123, 0.7026]], "relaxed_in": "r²SCAN", "starting_structure": "a calculated one from the Materials Project"}, "values": {"gap_slope_with_pressure_meV_per_GPa": null, "gap_slope_with_log_volume_eV": null, "least_direct_gap_slope_with_log_volume_eV": null, "hydrostatic_bulk_modulus_GPa": null}, "ground_state": {"method": "r²SCAN", "program": "our DFT code", "energy_above_hull_meV_per_atom": 0, "band_gap_eV": 3.71, "magnetic_order_without_4f_moments": "none"}, "notes_on_the_results": {"notes": ["Under pressure the cell has a strain that costs next to nothing, so no slope is given.", "The remaining notes are on the crystal's structure and ground state.", "Learned potentials relaxed some other structures of this formula and put them higher, and DFT didn't calculate them, so one may still be lower."]}, "run_times": {"this_property": ["Our DFT code, r²SCAN relaxation in a fixed cell, 5 runs (34 atoms, 96 k-points): from 38 s (1 step) to 2.2 min (6 steps) on 16 vCPUs (Intel Xeon), summing to 7.0 min."]}}